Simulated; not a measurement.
{"material": "Hf0.5Zr0.5O2 with Lu on 6.25% of the cation sites and compensating vacancies on 1.56% of the O sites, as a (001) film at +2% biaxial strain", "series": ["Hf0.5Zr0.5O2 with 2 X on cation sites and 1 anion vacancy, in a cell of 32 formula units, as a (001) film at +2% strain: the element X changes", "Hf0.5Zr0.5O2 with 2 Lu on cation sites and 1 anion vacancy, in a cell of 32 formula units, as a (001) film: the strain changes", "Fluorite oxides with 2 Lu on cation sites and 1 anion vacancy, in a cell of 32 formula units, as a (001) film at +2% strain: the host changes"], "method": "Plane-wave PAW DFT in our DFT code, with static nuclei, in a neutral periodic cell of 32 formula units, Hf15Zr15Lu2O63. Structures were searched with the learned potential PET-MAD, which also proposed the steps, and relaxed on r²SCAN+rVV10's forces at the k-point (¼, ¼, ¼). Values in r²SCAN, PBEsol and LDA are each relaxed again in that functional, on its own lattice, and HSE06's are single points on the r²SCAN+rVV10 structures. Energies, gaps and charges are taken on four k-points that include Γ, after a search for lower electronic states, which also tries spin in the main method, and in the others if the gap is narrow. A gap is between the last filled and the first empty level there, a defect's included. The smooth cutoff is centred at 570 eV, or 510 eV in HSE06. The film is a bulk cell with no surfaces, whose plane is held at this strain from the same composition's stress-free polar phase (positive is tensile). It can stretch and shear out of that plane. The polar phase's long axis is a, its polar and spacer layers alternate along b, and its polar axis is c. Space groups are those of the pure oxides. Each phase was tested for a plateau by relaxing its atoms further, towards 0.001 eV/Å, and then its cell if they moved, and any fall of over 0.5 meV per formula unit was kept. The cations are in one fixed quasi-random arrangement. Coordinations are Hoppe's effective ones, with their weighted bond lengths. PET-MAD tried each compensating vacancy or guest anion on each site in turn, separately in each stress-free phase. The search for the tetragonal phase leans against forms in which Hf and Zr lose their eighth bond, and of two searches for a sevenfold phase, one that keeps it whole is preferred to one that half collapses. Each rival phase is clamped to the same plane, in the lowest of the orientations that fit it best. The polar phase has the film's named orientation, and is listed again in its own lowest one, which is the fair match for its rivals. Lattices are in the first one's axes. The orientations that are tried follow the pure phase's shape and symmetry, so with dopants or vacancies an untried one can lie lower. The other methods keep the main one's orientations, which needn't be their lowest, as the functionals differ in how far they favour a denser one. A phase that wasn't found may last in an orientation that fits less well. Two cells' levels are lined up by the mean electrostatic potential at their O atoms. There is no vibrational, surface or interface energy.", "known_errors": ["The checks against measurements give mean differences, for r²SCAN+rVV10 unless another method is named. Our marks were set beforehand. A value's is in brackets, and changes between compositions or stresses have to be within 50% of their size, with 80% going the right way.", "The polar phase's lattice constants, against measured ones of HfO2 with Ce, Y or Zr and of ZrO2: 0.6% off on 16 values (mark 1%). This met our marks.", "The HSE06 gap, against a film of Hf0.5Zr0.5O2: 6% too high on 1 value (mark 10%). This met our marks.", "The tetragonal phase's energy over the monoclinic's at 0 K, against the heats of that change in hot HfO2 and ZrO2: 28% too high on 2 values (mark 30%); the change is 98% off. This missed our marks.", "Whether the dopants with which one lab found a high remanent polarisation (Y, La, Sr, Ba, Nd, Sm and Er) favour polar over monoclinic HfO2, at 6.25%, more than those with a low one (Al, Ga, In, Mg, Co and Ni): 42 of 42 pairs go the right way. This met our marks. The order within either group wasn't tested.", "Which way HfO2's phases move with more Y, Sr, Ba, Mg or Ce, against experiment: 5 of 6 go the right way. This met our marks. The wrong one is Mg's.", "Other dopants weren't checked, nor the effects of vacancies or strain.", "VASP's r²SCAN+rVV10 differs by 6% on 23 energies (of 36 meV per formula unit on average).", "In undoped crystals, on 33 energies (of 47 meV per formula unit on average), the differences from the RPA are 6% for r²SCAN+rVV10, 33% for r²SCAN, 13% for PBEsol, 35% for LDA and 50% for HSE06.", "A doped cell's stress-free phases are searched twice, the second time harder. So a lower form may remain.", "Another quasi-random arrangement of the dopants changed 84 energies between phases by 24% on average, and 28 meV per formula unit at most."], "doubts": ["Some of these results are doubtful; see the notes after them."], "energy_over_the_polar_phase_meV_per_formula_unit": {"monoclinic (P2₁/c)": {"r²SCAN+rVV10": -64.8, "r²SCAN": -80.9, "PBEsol": -80.6, "LDA": -70.3, "HSE06": -88.6, "methods_agree_on_the_sign": "yes"}, "antipolar orthorhombic (Pbca)": {"r²SCAN+rVV10": -23.7, "r²SCAN": -17.6, "PBEsol": -20.7, "LDA": -24.7, "HSE06": -12.7, "methods_agree_on_the_sign": "yes"}, "tetragonal (P4₂/nmc)": {"r²SCAN+rVV10": -14.4, "HSE06": -40.5, "methods_agree_on_the_sign": "yes among these, but there is no value in r²SCAN, PBEsol and LDA"}, "best-oriented polar": {"r²SCAN+rVV10": -14.7, "r²SCAN": -14.6, "PBEsol": -13.6, "LDA": -13.4, "HSE06": -13.5, "methods_agree_on_the_sign": "yes"}}, "lowest_of_these": {"r²SCAN+rVV10": "monoclinic", "r²SCAN": "monoclinic", "PBEsol": "monoclinic", "LDA": "monoclinic", "HSE06": "monoclinic"}, "changes": {"from": "Hf0.5Zr0.5O2 with Lu on 6.25% of the cation sites and compensating vacancies on 1.56% of the O sites, as a (001) film at 0% biaxial strain", "the monoclinic (P2₁/c) phase's energy over that of the polar phase in the film's named orientation, in meV per formula unit": {"r²SCAN+rVV10": -38.8, "r²SCAN": -41.3, "PBEsol": -38.6, "LDA": -38.7, "HSE06": -41.8, "methods_agree_on_the_sign": "yes"}, "the antipolar orthorhombic (Pbca) phase's energy over that of the polar phase in the film's named orientation, in meV per formula unit": {"r²SCAN+rVV10": -11.8, "r²SCAN": -9.3, "PBEsol": -11.4, "LDA": -13.5, "HSE06": -6.1, "methods_agree_on_the_sign": "yes"}, "the tetragonal (P4₂/nmc) phase's energy over that of the polar phase in the film's named orientation, in meV per formula unit": {"r²SCAN+rVV10": -47.4, "HSE06": -73.0, "methods_agree_on_the_sign": "yes among these, but there is no value in r²SCAN, PBEsol and LDA", "note": "In the other case the tetragonal cell has lost many of its eighth bonds."}, "the best-oriented polar phase's energy over that of the polar phase in the film's named orientation, in meV per formula unit": {"r²SCAN+rVV10": -14.7, "r²SCAN": -14.6, "PBEsol": -13.6, "LDA": -13.4, "HSE06": -13.5, "methods_agree_on_the_sign": "yes"}, "the polar phase's gap, in eV": {"r²SCAN+rVV10": -0.02, "r²SCAN": -0.01, "PBEsol": 0.0, "LDA": -0.01, "HSE06": -0.02, "methods_agree_on_the_sign": "too close to tell"}, "the polar phase's last filled and first empty levels, in eV": {"HSE06": [-0.03, -0.05]}}, "phases": {"polar orthorhombic (Pca2₁)": {"search": "PET-MAD relaxed 17 starts, of which 17 kept this phase, and r²SCAN+rVV10 refined 1.", "r²SCAN+rVV10": {"a_b_c_A": [5.36, 5.152, 5.027], "angles_deg": [89.7, 90.0, 90.0], "volume_per_cation_site_A3": 34.7, "by_element": {"Lu": {"coordination": 6.3, "bond_A": 2.234, "bader_charge_e": 2.21}, "Hf": {"coordination": 6.6, "bond_A": 2.143, "bader_charge_e": 2.73}, "Zr": {"coordination": 6.5, "bond_A": 2.153, "bader_charge_e": 2.69}, "O": {"coordination": 3.3, "bond_A": 2.151, "bader_charge_e": -1.36}}, "mean_anion_shifts_from_fluorite_A": {"tetragonal_along_a": 0.366, "polar_along_c": 0.253, "antipolar_along_c": 0.256}, "mean_stress_in_the_plane_GPa": 8.2, "rms_shift_from_the_pure_phase_A": 0.1}, "r²SCAN": {"a_b_c_A": [5.377, 5.163, 5.044], "angles_deg": [89.7, 90.0, 90.0]}, "PBEsol": {"a_b_c_A": [5.353, 5.146, 5.018], "angles_deg": [89.7, 90.0, 90.0]}, "LDA": {"a_b_c_A": [5.305, 5.107, 4.97], "angles_deg": [89.7, 89.9, 90.0]}, "gap_eV": {"r²SCAN+rVV10": 3.78, "r²SCAN": 3.87, "PBEsol": 3.4, "LDA": 3.35, "HSE06": 4.91}, "lowest_sites_found": [{"what": "anion vacancy", "bonded_sites": ["Hf", "Lu", "Zr"], "nearest_dopant_A": 2.1}]}, "monoclinic (P2₁/c)": {"search": "PET-MAD relaxed 18 starts, of which 18 kept this phase, and r²SCAN+rVV10 refined 1.", "r²SCAN+rVV10": {"a_b_c_A": [5.36, 5.152, 5.147], "angles_deg": [90.1, 99.4, 90.0], "volume_per_cation_site_A3": 35.06, "by_element": {"Lu": {"coordination": 6.3, "bond_A": 2.202, "bader_charge_e": 2.2}, "Hf": {"coordination": 6.6, "bond_A": 2.124, "bader_charge_e": 2.72}, "Zr": {"coordination": 6.6, "bond_A": 2.138, "bader_charge_e": 2.68}, "O": {"coordination": 3.4, "bond_A": 2.136, "bader_charge_e": -1.35}}, "mean_stress_in_the_plane_GPa": 0.1}, "r²SCAN": {"a_b_c_A": [5.377, 5.163, 5.161], "angles_deg": [90.1, 99.4, 90.0]}, "PBEsol": {"a_b_c_A": [5.353, 5.146, 5.144], "angles_deg": [90.1, 99.7, 90.0]}, "LDA": {"a_b_c_A": [5.305, 5.107, 5.103], "angles_deg": [90.1, 99.8, 90.0]}, "gap_eV": {"r²SCAN+rVV10": 3.81, "r²SCAN": 3.89, "PBEsol": 3.41, "LDA": 3.35, "HSE06": 4.94}, "last_filled_and_first_empty_levels'_shifts_from_the_polar_phase_eV": {"HSE06": [0.09, 0.12]}, "lowest_sites_found": [{"what": "anion vacancy", "bonded_sites": ["Hf", "Lu", "Zr"], "nearest_dopant_A": 2.0}]}, "antipolar orthorhombic (Pbca)": {"search": "PET-MAD relaxed 18 starts, of which 18 kept this phase, and r²SCAN+rVV10 refined 1.", "r²SCAN+rVV10": {"a_b_c_A": [5.36, 5.152, 4.949], "angles_deg": [90.0, 90.3, 90.0], "volume_per_cation_site_A3": 34.16, "by_element": {"Lu": {"coordination": 6.4, "bond_A": 2.233, "bader_charge_e": 2.21}, "Hf": {"coordination": 6.8, "bond_A": 2.145, "bader_charge_e": 2.73}, "Zr": {"coordination": 6.7, "bond_A": 2.157, "bader_charge_e": 2.69}, "O": {"coordination": 3.4, "bond_A": 2.153, "bader_charge_e": -1.36}}, "mean_stress_in_the_plane_GPa": 6.8}, "r²SCAN": {"a_b_c_A": [5.377, 5.163, 4.964], "angles_deg": [89.9, 90.3, 90.0]}, "PBEsol": {"a_b_c_A": [5.353, 5.146, 4.943], "angles_deg": [89.9, 90.3, 90.0]}, "LDA": {"a_b_c_A": [5.305, 5.107, 4.902], "angles_deg": [89.9, 90.3, 90.0]}, "gap_eV": {"r²SCAN+rVV10": 3.9, "r²SCAN": 4.0, "PBEsol": 3.51, "LDA": 3.43, "HSE06": 5.08}, "last_filled_and_first_empty_levels'_shifts_from_the_polar_phase_eV": {"HSE06": [-0.06, 0.11]}, "lowest_sites_found": [{"what": "anion vacancy", "bonded_sites": ["Hf", "Lu", "Zr"], "nearest_dopant_A": 2.0}]}, "tetragonal (P4₂/nmc)": {"search": "PET-MAD relaxed 25 starts, of which 25 kept this phase, and r²SCAN+rVV10 refined 1.", "r²SCAN+rVV10": {"a_b_c_A": [5.36, 5.152, 5.147], "angles_deg": [90.1, 81.0, 90.0], "volume_per_cation_site_A3": 35.1, "by_element": {"Lu": {"coordination": 6.7, "bond_A": 2.236, "bader_charge_e": 2.22}, "Hf": {"coordination": 6.4, "bond_A": 2.115, "bader_charge_e": 2.71}, "Zr": {"coordination": 6.4, "bond_A": 2.129, "bader_charge_e": 2.68}, "O": {"coordination": 3.3, "bond_A": 2.129, "bader_charge_e": -1.35}}, "mean_stress_in_the_plane_GPa": 0.0, "rms_shift_from_the_pure_phase_A": 0.41, "share_of_Hf_and_Zr_with_eight_bonds_of_those_that_vacancies_allow": 0.0}, "gap_eV": {"r²SCAN+rVV10": 4.37, "HSE06": 5.57}, "last_filled_and_first_empty_levels'_shifts_from_the_polar_phase_eV": {"HSE06": [-0.05, 0.6]}, "lowest_sites_found": [{"what": "anion vacancy", "bonded_sites": ["Hf", "Zr", "Zr"], "nearest_dopant_A": 4.2}]}, "non-polar orthorhombic (Pbcn)": {"search": "PET-MAD relaxed 2 starts, of which 0 kept this phase, and r²SCAN+rVV10 refined 1.", "not_found": "In r²SCAN+rVV10 it relaxed to a structure nearer to the polar phase. It ended 0.09 Å rms from the pure polar phase, with 0 atoms over 0.7 Å from its sites, and 6% of the way to the Pbcn phase. That end lies at -1.5 meV per formula unit from the polar phase."}, "best-oriented polar": {"search": "PET-MAD relaxed 18 starts, of which 18 kept this phase, and r²SCAN+rVV10 refined 2.", "r²SCAN+rVV10": {"a_b_c_A": [5.36, 5.152, 4.993], "angles_deg": [89.7, 90.2, 90.0], "volume_per_cation_site_A3": 34.47, "by_element": {"Lu": {"coordination": 6.3, "bond_A": 2.23, "bader_charge_e": 2.21}, "Hf": {"coordination": 6.6, "bond_A": 2.139, "bader_charge_e": 2.73}, "Zr": {"coordination": 6.5, "bond_A": 2.149, "bader_charge_e": 2.69}, "O": {"coordination": 3.3, "bond_A": 2.147, "bader_charge_e": -1.36}}, "mean_stress_in_the_plane_GPa": 5.9}, "r²SCAN": {"a_b_c_A": [5.377, 5.163, 5.007], "angles_deg": [89.6, 90.2, 90.0]}, "PBEsol": {"a_b_c_A": [5.353, 5.146, 4.985], "angles_deg": [89.6, 90.2, 90.0]}, "LDA": {"a_b_c_A": [5.305, 5.107, 4.942], "angles_deg": [89.6, 90.2, 90.0]}, "gap_eV": {"r²SCAN+rVV10": 3.84, "r²SCAN": 3.92, "PBEsol": 3.45, "LDA": 3.41, "HSE06": 4.98}, "last_filled_and_first_empty_levels'_shifts_from_the_polar_phase_eV": {"HSE06": [-0.02, 0.04]}}}, "r²SCAN+rVV10_structure_of_the_polar_phase": {"cell_A": [[10.721, 0.0, 0.0], [0.0, 10.303, 0.0], [0.005, 0.056, 10.053]], "fractional_positions": {"Lu": "0.0126 0.0054 0.0014; 0.2290 0.5217 0.2588", "Hf": "0.0149 0.0091 0.4986; 0.9818 0.2423 0.7502; 0.0161 0.5068 0.5036; 0.9838 0.7437 0.2491; 0.2648 0.2424 0.4998; 0.2666 0.7446 0.5027; 0.5014 0.2365 0.2584; 0.4861 0.2426 0.7505; 0.5135 0.5081 0.9975; 0.5130 0.5101 0.4964; 0.4837 0.7426 0.2489; 0.7345 0.0082 0.7525; 0.7656 0.2431 0.0004; 0.7673 0.2426 0.5016; 0.7667 0.7402 0.9973", "Zr": "0.9844 0.2452 0.2496; 0.0144 0.5077 0.0004; 0.9834 0.7423 0.7513; 0.2327 0.0083 0.2529; 0.2326 0.0043 0.7443; 0.2584 0.2317 0.9805; 0.2360 0.5065 0.7499; 0.2640 0.7430 0.9987; 0.5154 0.0072 0.0026; 0.5161 0.0049 0.5024; 0.4862 0.7417 0.7506; 0.7408 0.0062 0.2499; 0.7339 0.5105 0.2500; 0.7335 0.5063 0.7487; 0.7667 0.7440 0.5005", "O": "0.1452 0.1477 0.1254; 0.1124 0.1436 0.3743; 0.1366 0.1413 0.6206; 0.1167 0.1462 0.8671; 0.0736 0.4041 0.1741; 0.1758 0.4049 0.4363; 0.0650 0.4083 0.6820; 0.1854 0.4084 0.9328; 0.1286 0.6544 0.1232; 0.1101 0.6466 0.3788; 0.1407 0.6401 0.6244; 0.1120 0.6367 0.8730; 0.0697 0.9104 0.1913; 0.1854 0.9125 0.4344; 0.0658 0.9075 0.6752; 0.1849 0.9039 0.9201; 0.3902 0.1422 0.1220; 0.3666 0.1129 0.3722; 0.3902 0.1127 0.6223; 0.3639 0.1023 0.8705; 0.4195 0.3537 0.4056; 0.3169 0.3394 0.6760; 0.4264 0.3452 0.9245; 0.3876 0.6084 0.1245; 0.3669 0.6197 0.3795; 0.3884 0.6072 0.6256; 0.3630 0.6097 0.8746; 0.3221 0.8496 0.1734; 0.4329 0.8462 0.4256; 0.3204 0.8421 0.6752; 0.4356 0.8420 0.9281; 0.6416 0.1421 0.1286; 0.6182 0.1411 0.3805; 0.6403 0.1428 0.6288; 0.6098 0.1422 0.8782; 0.5552 0.4051 0.1721; 0.6742 0.4024 0.4226; 0.5644 0.4049 0.6708; 0.6774 0.4054 0.9252; 0.6353 0.6417 0.1239; 0.6110 0.6417 0.3734; 0.6365 0.6391 0.6225; 0.6134 0.6412 0.8743; 0.5669 0.9119 0.1814; 0.6836 0.9077 0.4281; 0.5684 0.9084 0.6790; 0.6817 0.9090 0.9296; 0.8847 0.1162 0.1282; 0.8637 0.1095 0.3780; 0.8887 0.1087 0.6248; 0.8571 0.1138 0.8720; 0.8151 0.3482 0.1745; 0.9275 0.3462 0.4271; 0.8173 0.3428 0.6754; 0.9318 0.3412 0.9271; 0.8850 0.6093 0.1244; 0.8615 0.6093 0.3742; 0.8882 0.6092 0.6246; 0.8597 0.6031 0.8744; 0.8190 0.8427 0.1736; 0.9319 0.8447 0.4266; 0.8156 0.8435 0.6780; 0.9278 0.8322 0.9249"}}, "notes_on_the_results": {"doubts": ["The cell that is listed as tetragonal is so only on average. It has distorted with the cell's own period, and only 0% of the Hf and Zr that could have eight bonds keep them. An undistorted tetragonal phase would lie higher.", "In r²SCAN, the tetragonal phase distorted past our own limits for counting it as that phase. It ended 0.42 Å rms from the pure tetragonal phase, with 8 atoms over 0.7 Å from its sites, and 27% of the way to the antipolar phase.", "In PBEsol, the tetragonal phase distorted past our own limits for counting it as that phase. It ended 0.43 Å rms from the pure tetragonal phase, with 10 atoms over 0.7 Å from its sites, and 28% of the way to the antipolar phase.", "In LDA, the tetragonal phase distorted past our own limits for counting it as that phase. It ended 0.43 Å rms from the pure tetragonal phase, with 8 atoms over 0.7 Å from its sites, and 28% of the way to the antipolar phase."]}, "run_times": ["one phase's search with PET-MAD, and its r²SCAN+rVV10 relaxations in our DFT code, 10 runs (95 atoms): 679 to 3,521 s each on 4 vCPUs (AMD EPYC).", "tighter r²SCAN+rVV10 relaxations of the phases in our DFT code, 6 runs (95 atoms): 62 to 176 s each on 8 vCPUs (AMD EPYC 9755, Intel Xeon).", "one phase's r²SCAN+rVV10 relaxations in our DFT code as a clamped film, with starts and steps from PET-MAD, 5 runs (95 atoms): 193 to 403 s each on 4 vCPUs (AMD EPYC).", "one phase's r²SCAN+rVV10 relaxations in our DFT code as a clamped film, with starts and steps from PET-MAD (95 atoms): 248 s on 8 vCPUs (AMD EPYC).", "r²SCAN+rVV10 single points in our DFT code, with a search for lower electronic states and Bader charges (95 atoms): 740 s on 16 vCPUs (AMD EPYC).", "the phases, bands and saddle relaxed again in r²SCAN, in our DFT code, with steps from PET-MAD (95 atoms): 3,143 s on 8 vCPUs (AMD EPYC 9755).", "tighter r²SCAN relaxations of the phases in our DFT code (95 atoms): 222 s on 8 vCPUs (AMD EPYC 9755).", "r²SCAN single points in our DFT code, with a search for lower electronic states (95 atoms): 840 s on 8 vCPUs (AMD EPYC 9755).", "the phases, bands and saddle relaxed again in PBEsol, in our DFT code, with steps from PET-MAD (95 atoms): 3,699 s on 8 vCPUs (AMD EPYC 9755).", "tighter PBEsol relaxations of the phases in our DFT code (95 atoms): 247 s on 8 vCPUs (AMD EPYC 9755).", "PBEsol single points in our DFT code, with a search for lower electronic states (95 atoms): 302 s on 8 vCPUs (AMD EPYC 9755).", "the phases, bands and saddle relaxed again in LDA, in our DFT code, with steps from PET-MAD (95 atoms): 5,524 s on 8 vCPUs (AMD EPYC 9755).", "tighter LDA relaxations of the phases in our DFT code (95 atoms): 201 s on 8 vCPUs (AMD EPYC 9755).", "LDA single points in our DFT code, with a search for lower electronic states (95 atoms): 212 s on 8 vCPUs (AMD EPYC 9755).", "HSE06 single points in our DFT code, with a search for lower electronic states, 3 runs (95 atoms): 14 to 83 s each on one H100."]}